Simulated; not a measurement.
{"formula": "Mg14NiCoO16", "space_group": "P4/mmm", "property": "altermagnetism and spin splitting", "method": {"name": "r²SCAN+U (U = 2.4 eV on Ni and 2.3 eV on Co)", "program": "dft", "known_error": "Its classing of a given order agreed with a second analysis for all 137 antiferromagnets in our tests, so it is as sure as the calculated order and structure."}, "notes": ["In the calculated order, spins are opposed in all of the Co–Co pairs at 4.21 Å and in all of the Ni–Ni pairs at 4.21 Å. The real crystal's pattern can be another.", "The remaining notes are on the crystal's structure and ground state.", "In our tests on oxides, the gap in r²SCAN with a U missed measured ones by 0.5 eV on average, and was about as often too wide as too narrow.", "r²SCAN+U can choose the wrong magnetic order, or give one to a crystal that really has none."], "structure": {"cell": {"a": 8.412, "c": 4.207}, "sites": [["Mg", "2e", 0, 0.5, 0.5], ["Mg", "4k", 0.2495, 0.2495, 0.5], ["Mg", "4l", 0.2489, 0, 0], ["Mg", "4n", 0.2499, 0.5, 0], ["Ni", "1b", 0, 0, 0.5], ["Co", "1d", 0.5, 0.5, 0.5], ["O", "1a", 0, 0, 0], ["O", "1c", 0.5, 0.5, 0], ["O", "2f", 0, 0.5, 0], ["O", "4j", 0.25, 0.25, 0], ["O", "4m", 0.2506, 0, 0.5], ["O", "4o", 0.2468, 0.5, 0.5]], "relaxed_in": "r²SCAN+U (U = 2.4 eV on Ni and 2.3 eV on Co)", "starting_structure": "a calculated one from the Materials Project"}, "values": {"is_altermagnet": false, "largest_spin_moment_within_a_sphere_μB": 2.59}, "ground_state": {"method": "r²SCAN+U", "program": "dft", "energy_above_hull_meV_per_atom": 1, "magnetic_order": "antiferromagnetic"}, "notes_on_the_results": {"notes": ["It isn't an altermagnet, since a translation takes one spin's atoms to the other's, which makes the two spins' bands the same at every k-point. None of the orders that were searched is one."]}}